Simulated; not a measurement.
{"formula": "Na2FeH2F8", "space_group": "C2/m", "property": "magnetic ordering temperature, exchange couplings and magnons", "method": {"name": "r²SCAN+U (U = 2.5 eV on Fe) fit to collinear orders' energies, with a classical Monte Carlo", "program": "The DFT code and UppASD 6.0.2", "known_error": "On oxides and fluorides with a U it was mostly too low, and came within a quarter of the measured ordering temperature for 7 of 9 in our first test but only 1 of 11 in a second, where it gave 0.1 to 2 times the measured one, and it was far too high for a ferromagnetic iodide."}, "notes": ["These values belong to the calculated collinear order, which may well not be the real one, and another order would have others.", "The couplings are from the energies of collinear orders, with the relaxed crystal held. 10 runs were made, in cells of up to 26 atoms. The k-meshes have 36 to 45 points.", "The model leaves out anisotropy, which can hold a collinear order against a small gain.", "The Curie–Weiss temperature is much rougher than an ordering temperature, and can have the wrong sign where couplings compete.", "A coupling's neighbours are the number of such pairs that an atom of its first site has, on average.", "With the same couplings, quantum spins S would have mean-field and Curie–Weiss temperatures (S + 1)/S times as large as these classical ones.", "With a U the couplings and magnons may still be too strong. Classical spins order too low, which can hide that in the temperature.", "The remaining notes are on the crystal's structure and ground state.", "In our tests on five chlorides and bromides, the gap in r²SCAN with a U was up to 1.5 eV too narrow. We have tested no fluoride, whose gap may be several eV too narrow.", "r²SCAN+U can choose the wrong magnetic order, or give one to a crystal that really has none."], "caution": "Some of these results are doubtful; see the notes after them.", "structure": {"cell": {"a": 7.413, "b": 7.777, "c": 5.422, "beta": 115.45}, "sites": [["Na", "4g", 0, 0.2604, 0], ["Fe", "2c", 0, 0, 0.5], ["H", "4i", 0.3414, 0, 0.2691], ["F", "4i", 0.1467, 0, 0.2708], ["F", "4i", 0.457, 0, 0.2273], ["F", "8j", 0.158, 0.1624, 0.7199]], "relaxed_in": "r²SCAN+U (U = 2.5 eV on Fe)", "starting_structure": "a calculated one, made by putting other elements into a structure from the Materials Project or the Crystallography Open Database and relaxing it with the learned potential PET-OMat"}, "values": {"curie_temperature_K": null, "mean_field_temperature_K": null, "curie_weiss_temperature_K": 1.2, "model_keeps_the_order": false, "magnon_bandwidth_meV": null, "mean_spins_with_what_they_induce_μB": {"Fe": 4.0}, "chief_couplings": [{"pair": "Fe–Fe", "distance_Å": 5.37, "neighbours": 4, "J_meV": 0.02}, {"pair": "Fe–Fe", "distance_Å": 5.42, "neighbours": 2, "J_meV": -0.11}, {"pair": "Fe–Fe", "distance_Å": 6.4, "neighbours": 4, "J_meV": 0.13}, {"pair": "Fe–Fe", "distance_Å": 7.06, "neighbours": 2, "J_meV": 0.0}, {"pair": "Fe–Fe", "distance_Å": 7.41, "neighbours": 2, "J_meV": -0.03}]}, "ground_state": {"method": "r²SCAN+U", "program": "dft", "energy_above_hull_meV_per_atom": 0, "magnetic_order": "ferromagnetic", "kind_of_order_is_decided_in_this_method": false}, "notes_on_the_results": {"notes": ["They are fitted to E = −Σ J e·e over pairs of unit vectors, so a positive J favours parallel spins. There are 5 couplings, out to 7.4 Å, which take in those of longer bonds. They have as many terms as there are energies, so nothing tests the fit. One of the orders lies 0.15 meV per spin below the calculated order.", "All of one atom's couplings add up to: Fe +0.31 meV.", "Cooled in UppASD, the model ends in a spiral with a period of about 10 Å, 0.17 meV per spin below this order. That gain is 51.8% of the cooled state's energy. In that state the Fe–Fe pairs at 5.37 Å that are parallel in this order have a mean cosine of −0.50, and the Fe–Fe pairs at 5.42 Å that are parallel in this order have a mean cosine of −0.65.", "In a classical Monte Carlo (UppASD) the cooled state orders at 1.5 K, against 2.4 K in mean field. Since that state isn't the collinear order that was calculated, neither of its temperatures is given as a value.", "The remaining notes are on the crystal's structure and ground state.", "The magnetic order is undecided, since the lowest states are too close to rank with confidence.", "The gap depends on the order: in r²SCAN+U and on the same k-points, another state, with opposed spins and no net moment, has a gap that is 0.09 eV wider."]}, "run_times": {"this_property": ["r²SCAN+U single point, 10 runs (26 atoms, spin-polarised): from 6 s (36 k-points) to 12 s (40 k-points) on 16 vCPUs, summing to 99 s.", "UppASD, classical Heisenberg Monte Carlo temperature scan with the model's ground state (1 spin and 7 couplings per cell, supercells of some thousands of spins): 2.1 min on 16 vCPUs (Intel Xeon).", "Together these used 60 vCPU-minutes."]}}